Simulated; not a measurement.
{"material": "amorphous Ta₀.₉Si₀.₁O₂.₄₅ on Si", "family": "amorphous insulators on silicon, germanium and other cubic channels", "design": {"channel": "Si", "host": "Ta", "guest": "Si", "share": 0.1, "nitrogen": 0}, "what": "band alignment of amorphous Ta₀.₉Si₀.₁O₂.₄₅ and Si(001), as the mean of 10 stacks", "method": "A stack is periodic, with two abrupt interfaces on Si(001), and has no native oxide, interlayer, hydrogen or fixed charge. The insulator has just enough extra anions to take the electrons of the faces' cut bonds. The insulator was melted and quenched between the faces by the learned potential PET-MAD, with every mass set to 25 u, under restraints that keep the channel whole, its back bonds free of anions, the anions apart and the film unpolarised. Then r²SCAN relaxed it for up to about eight steps at one k-point, with the channel's inner planes held, and lined up the two sides by the potentials at their atoms. The insulator's edges are medians over 6 cells of the glass alone, which PET-MAD quenched and r²SCAN relaxed. They are from PBE0 with 1/ε∞ of exact exchange, in one snapshot of PET-MAD's zero-point and 300 K vibrations. The channel's edges are HSE06's at r²SCAN's lattice, with the valence edge raised as spin–orbit coupling raises r²SCAN's. The code is our DFT code, but for the channel's lattice and spin–orbit shift and the glass's ε∞, which are VASP's. The optical permittivity is from r²SCAN in VASP.", "check_against_measurements": {"summary": "This method failed its check, against internal photoemission from one group on 12 channels and photoemission from seven groups on silicon. Between channels, a change in the insulator's conduction edge over the channel's valence edge was 0.68 eV off (root mean square), where 0.5 was allowed and predicting no change gives 0.70. A change of insulator was 0.69 eV off for electrons, against 0.64, and 0.87 for holes, against 0.92. Without silica, both were about twice as far off as predicting no change. Against internal photoemission, the conduction edges of insulators other than silica lay 0.5 eV too low on silicon, on average, and 0.5 eV too high on germanium. Barriers for holes were 0.7 eV too high on average, and Al₂O₃'s and HfO₂'s on silicon 0.9 to 2.3 eV too high. Nine of the alloy channels weren't compared, SiGe among them. The channel's gap, which the barrier for electrons subtracts, is unchecked, as are the density, the permittivity and the bonds.", "properties": {}}, "caveats": ["The potential feels no long-range field, and it sets where the ions near the interface end up, and so the interface's dipole. Melting eight pairs again in r²SCAN moved their mean barriers by up to 0.7 eV, and the standard errors leave that out.", "A stack has a gap if r²SCAN gives it over 0.3 eV at its one k-point. The others are averaged in, and the mean is unsound if they are the majority.", "By our own rule, a cell is partly crystallised if its cations' strongest Bragg peak is over half a perfect crystal's. Glassy ones have 0.15 to 0.4 of it, and some lie between.", "The hybrid's gaps of these glasses can miss those of real films by about 2 eV either way. Silica's is 9.9 eV against a measured 8.9 (Afanas'ev and Stesmans, 2000)."], "against_photoemission": "This very pair wasn't compared. In the check's Ta₂O₅ on Si, the barrier for holes is 0.53 eV above one group's measured value. This design may miss by another amount.", "percent_of_stacks_with_a_gap": 90.0, "channel_gap_ev": 1.117, "values": {"electron_barrier_ev": 0.642, "hole_barrier_ev": 4.029, "insulator_gap_ev": 5.789, "density_g_cm3": 6.318, "optical_permittivity": 3.67}, "standard_errors_of_sampling": {"electron_barrier_ev": 0.085, "hole_barrier_ev": 0.103, "insulator_gap_ev": 0.099, "density_g_cm3": 0.138, "optical_permittivity": 0.089}, "standard_deviation_between_stacks_ev": 0.241, "with_the_glass_edges_from": {"r2scan": {"electron_barrier_ev": -0.086, "hole_barrier_ev": 3.007}, "hse06": {"electron_barrier_ev": 0.292, "hole_barrier_ev": 3.699}, "dielectric_dependent_pbe0_at_rest": {"electron_barrier_ev": 0.715, "hole_barrier_ev": 4.231}}, "partly_crystallised_but_counted_with_the_rest": {"stacks": "0 of 10", "cells_of_the_glass": "0 of 6"}, "definitions": "The barrier for holes is the channel's valence edge less the insulator's, and that for electrons is the insulator's conduction edge less the channel's. By our own rule, the glass's valence edge passes over one filled level for every 20 anions, which in oxides usually puts it 0.2 to 0.7 eV under the highest, and with nitrogen can put it further. Its conduction edge passes over up to as many empty levels that are spread over fewer than ten atoms.", "run_times": ["r²SCAN and HSE06 on the channel's crystal in our DFT code (8 atoms): 26 s on 16 vCPUs (Intel Xeon).", "melt, quench and vibrations of the glass with PET-MAD, 6 runs (100 atoms): 1,555 to 1,980 s each on 4 vCPUs (AMD EPYC).", "r²SCAN relaxation of the glass in our DFT code, 6 runs (100 atoms): 198 to 371 s each on 16 vCPUs (AMD EPYC, Intel Xeon).", "levels of the glass in our DFT code, once with HSE06 and twice with dielectric-dependent PBE0, 6 runs (100 atoms): 230 to 503 s each on 16 vCPUs (AMD EPYC, Intel Xeon).", "melt and quench of the insulator on the channel with PET-MAD, 10 runs (211 atoms): 516 to 1,146 s each on 16 vCPUs (AMD EPYC, Intel Xeon).", "r²SCAN relaxation of the stack in our DFT code, 10 runs (211 atoms): 129 to 373 s each on 16 vCPUs (AMD EPYC, Intel Xeon)."]}